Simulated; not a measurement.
{"formula": "CoRuSi", "space_group": "Pnma", "property": "magnetic ground state among collinear orders", "method": {"name": "r²SCAN", "program": "dft", "known_error": "On metals of V to Ni other than oxides and halides in our tests, it told rightly whether a magnet has a net moment or is an antiferromagnet in 82 of 96, made strong magnets' net moments 14% too large on average, and gave moments to 13 of 22 that have no magnetic order. Its competing phases and elements may have used any of our builds. Put on one zero, their energies agreed within 0.13 meV per atom in nine of ten, but about one magnetic run in fifty ended in another state."}, "notes": ["The moments are spins alone, and a site's is that within a sphere whose radius is about 0.4 of its atom's shortest bond.", "r²SCAN puts the magnetic metals Cr, Fe and Co too low in energy beside many of their compounds, so one that has been made can seem unstable, most of all where that element is among its competing phases.", "Plain r²SCAN's moments in the antiferromagnetic metals that we tested were about right where the measured ones are large, but 1 to 2 μB too high where those are about 2 μB or less. Plain r²SCAN also gives moments, small or large, to many metals that have no magnetic order."], "caution": "Some of these results are doubtful; see the notes after them.", "values": {"magnetic_order": "antiferromagnetic", "kind_of_order_is_decided_in_this_method": true, "net_moment_μB_per_formula_unit": 0.0, "site_moments_μB": {"Co": [1.44, -1.44, 1.38, -1.38], "Ru": [0.23, -0.23, 0.07, -0.07], "Si": [0.02, -0.02]}, "list_of_orders": [{"order": "parallel spins", "energy_meV_per_magnetic_atom": 0}, {"order": "the ground state's order (spins opposed in none of the Co–Co pairs at 2.46 Å, 1/4 at 3.82 Å and half at 7.10 Å)", "energy_meV_per_magnetic_atom": 0.7}, {"order": "spins opposed in none of the Co–Co pairs at 2.46 Å, half at 3.82 Å and all at 7.10 Å", "energy_meV_per_magnetic_atom": 12.3}, {"order": "spins opposed in none of the Co–Co pairs at 2.46 Å, half at 3.82 Å and none at 7.10 Å", "energy_meV_per_magnetic_atom": 19.1}, {"order": "spins opposed in all of the Co–Co pairs at 2.46 Å, half at 3.82 Å and all at 7.10 Å (1.1 μB on Co)", "energy_meV_per_magnetic_atom": 151}]}, "structure": {"cell": {"a": 4.887, "b": 4.13, "c": 7.112}, "sites": [["Co", "4c", -0.0006, 0.25, 0.2234], ["Ru", "4c", 0.1705, 0.25, 0.5937], ["Si", "4c", 0.1817, 0.25, 0.9324]], "relaxed_in": "r²SCAN", "starting_structure": "a calculated one from the Alexandria database"}, "ground_state": {"method": "r²SCAN", "program": "dft", "energy_above_hull_meV_per_atom": 101}, "notes_on_the_results": {"notes": ["By their coarse meshes of k-points, the list's energies can be several meV off.", "Spins are parallel out to 2.47 Å, and opposed in 1/4 of the Co–Co pairs at 3.79 Å and in half at 4.13 Å. The spins form (011) layers 3.6 Å apart, two up and two down.", "This is the lowest state found from 17 collinear starts. The list's distances and energies, per Co, are from rougher runs with fewer k-points, on the structure relaxed from parallel spins. With the two compared states relaxed and with the full k-points, this state lies 5.6 meV per Co below parallel spins. The list leaves out further states, from +45 up.", "In its magnetic order, a distortion strains the crystal by up to 0.4% and shifts atoms by up to 0.03 Å, which is averaged out in the structure that is given."]}}